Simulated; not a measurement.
{"formula": "Y2Co7", "space_group": "R-3m", "property": "electric field gradients and quadrupole couplings", "method": {"name": "r²SCAN", "program": "dft", "known_error": "In our tests on 74 crystals, none a known magnet or with a U, 83 quadrupole couplings lay typically 10% from the measured ones, but small ones can be far off, and in four salts with nearly degenerate d orbitals Fe's Mössbauer splittings were mostly 1.6 to 3 times too large."}, "notes": ["The gradients are for atoms at rest. Vzz is the tensor's principal value of largest size. A coupling is the size of eQVzz/h, for the isotope's tabulated quadrupole moment Q (Stone, IAEA, INDC(NDS)-0833, 2021). A site's number counts its element's sites in the structure's order.", "The remaining notes are on the crystal's structure and ground state.", "r²SCAN puts the magnetic metals Cr, Fe and Co too low in energy beside many of their compounds, so one that has been made can seem unstable, most of all where that element is among its competing phases.", "r²SCAN can give a metal moments that are too large, or that the real one lacks, and can choose the wrong order."], "caution": "Some of these results are doubtful; see the notes after them.", "values": {"sites": {"Y1": {"Vzz_1e21_V_per_m2": -0.9, "asymmetry": 0.53}, "Y2": {"Vzz_1e21_V_per_m2": 8.43, "asymmetry": 0.31}, "Co1": {"Vzz_1e21_V_per_m2": 2.08, "asymmetry": 0.4, "Vzz_axis": "at right angles to c", "isotope": "59Co", "quadrupole_coupling_size_MHz": 21.2, "highest_NQR_line_MHz": 4.46}, "Co2": {"Vzz_1e21_V_per_m2": 3.73, "asymmetry": 0.55, "Vzz_axis": "at right angles to c", "isotope": "59Co", "quadrupole_coupling_size_MHz": 37.8, "highest_NQR_line_MHz": 7.85}, "Co3": {"Vzz_1e21_V_per_m2": 3.93, "asymmetry": 0.4, "Vzz_axis": "at right angles to c", "isotope": "59Co", "quadrupole_coupling_size_MHz": 39.9, "highest_NQR_line_MHz": 8.4}, "Co4": {"Vzz_1e21_V_per_m2": -5.45, "asymmetry": 0.41, "Vzz_axis": "at right angles to c", "isotope": "59Co", "quadrupole_coupling_size_MHz": 55.4, "highest_NQR_line_MHz": 11.7}, "Co5": {"Vzz_1e21_V_per_m2": 4.02, "asymmetry": 0.3, "Vzz_axis": "at right angles to c", "isotope": "59Co", "quadrupole_coupling_size_MHz": 40.8, "highest_NQR_line_MHz": 8.67}}}, "structure": {"cell": {"a": 5.042, "c": 35.413}, "sites": [["Y", "6c", 0, 0, 0.351], ["Y", "6c", 0, 0, 0.4483], ["Co", "3a", 0, 0, 0], ["Co", "6c", 0, 0, 0.1126], ["Co", "6c", 0, 0, 0.2222], ["Co", "9d", 0.5, 0, 0.5], ["Co", "18h", 0.165, 0.835, 0.9423]], "relaxed_in": "r²SCAN", "starting_structure": "a calculated one from the Materials Project"}, "ground_state": {"method": "r²SCAN", "program": "dft", "energy_above_hull_meV_per_atom": 28, "magnetic_order": "ferromagnetic"}, "notes_on_the_results": {"notes": ["By Löwdin's projections, Co3's d orbitals hold 7.74 electrons, and dxy + dx²−y² − (dxz + dyz)/2 − dz² is +0.07, with z along the axis of Vzz; Co4's d orbitals hold 7.76 electrons, and dxy + dx²−y² − (dxz + dyz)/2 − dz² is −0.01, with z along the axis of Vzz; Co5's d orbitals hold 7.75 electrons, and dxy + dx²−y² − (dxz + dyz)/2 − dz² is 0.00, with z along the axis of Vzz. These counts move charge from anions to cations, so they compare only between sites with like neighbours, and to about 0.03 electron. A positive imbalance makes Vzz more positive, but uneven p orbitals, which aren't counted, often outweigh it.", "At Y1 and Y2, a coarser mesh of k-points may change the gradient by up to a quarter, or by 0.04 × 10²¹ V/m² where it is small.", "The gradients are those of the magnetic state, whose order, uneven filling of the orbitals or slight distortion can give a site a gradient or an asymmetry that the structure's symmetry forbids. Where it makes a site's atoms differ, the largest is given. Vzz runs from −5.45 to +5.10 at Co4 and from −4.00 to +4.02 at Co5. An NQR line leaves out the hyperfine field of that order, which would split it.", "The remaining notes are on the crystal's structure and ground state.", "In its magnetic order, a distortion strains the crystal by up to 2.7% and shifts atoms by up to 0.06 Å, which is averaged out in the structure that is given.", "The search for the ground state has two passes, and its times and messages cover both. That descent is used where it ends clearly lower. The competing phases had no such descent, so a magnetic one may have a lower state too, which would raise the crystal against it.", "The filling of the orbitals can lower the symmetry, and so split sites and k-points that would be equivalent. The space group, polarity and names of k-points here are those of the structure with any slight distortion averaged out. To within 0.01 Å, the relaxed atoms themselves have the space group C2/m."]}, "run_times": {"this_property": ["r²SCAN single point with electric field gradients (18 atoms, 768 k-points, spin-polarised): 12 min on 16 vCPUs (Intel Xeon).", "r²SCAN single point with electric field gradients (18 atoms, 351 k-points, spin-polarised): 52 min on 4 vCPUs (Intel Xeon).", "r²SCAN single point (18 atoms, 351 k-points, spin-polarised): 30 min on 4 vCPUs (Intel Xeon).", "Together these used 8.7 vCPU-hours."]}}